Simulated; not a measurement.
{"formula": "Ba2SrGe12O27", "space_group": "C2", "property": "electric field gradients and quadrupole couplings", "method": {"name": "r²SCAN", "program": "dft", "known_error": "In our tests on 74 crystals, 83 quadrupole couplings of various elements lay typically 10% from the measured ones, and within 25% four times in five, though small ones can be far off."}, "notes": ["The gradients are for atoms at rest. Vzz is the tensor's principal value of largest size. A coupling is the size of eQVzz/h, for the isotope's tabulated quadrupole moment Q (Stone, IAEA, INDC(NDS)-0833, 2021). A site's number counts its element's sites in the structure's order.", "The remaining notes are on the crystal's structure and ground state.", "The gap in r²SCAN is typically 20 to 30% too narrow, by our tests."], "caution": "Some of these results are doubtful; see the notes after them.", "structure": {"cell": {"a": 20.029, "b": 11.56, "c": 4.76, "beta": 90.48}, "sites": [["Ba", "4c", 0.1659, 0.0004, 0.0027], ["Sr", "2a", 0, 0.4938, 0], ["Ge", "2a", 0, 0.1676, 0], ["Ge", "2b", 0, 0.986, 0.5], ["Ge", "4c", 0.074, 0.7499, 0.4021], ["Ge", "4c", 0.0887, 0.2578, 0.5], ["Ge", "4c", 0.1653, 0.6641, 0.8969], ["Ge", "4c", 0.1682, 0.4842, 0.405], ["Ge", "4c", 0.2445, 0.259, 0.5908], ["O", "2b", 0, 0.6782, 0.5], ["O", "4c", 0.0314, 0.2904, 0.7659], ["O", "4c", 0.0446, 0.0599, 0.763], ["O", "4c", 0.0544, 0.8947, 0.3034], ["O", "4c", 0.0759, 0.1541, 0.2363], ["O", "4c", 0.0885, 0.6576, 0.1189], ["O", "4c", 0.1048, 0.3854, 0.2992], ["O", "4c", 0.1241, 0.5515, 0.6735], ["O", "4c", 0.1307, 0.7824, 0.6711], ["O", "4c", 0.1624, 0.2186, 0.6914], ["O", "4c", 0.2006, 0.78, 0.1278], ["O", "4c", 0.2061, 0.5538, 0.1249], ["O", "4c", 0.2414, 0.4069, 0.4985], ["O", "4c", 0.2429, 0.6584, 0.6763]], "relaxed_in": "r²SCAN", "starting_structure": "a guess, made by putting other elements into another crystal's structure, and relaxing or resizing it with learned potentials"}, "values": {"sites": {"Ba": {"Vzz_1e21_V_per_m2": 15.9, "asymmetry": 0.6, "isotope": "137Ba", "quadrupole_coupling_size_MHz": 90.9, "highest_NQR_line_MHz": 48.1}, "Sr": {"Vzz_1e21_V_per_m2": 7.99, "asymmetry": 0.67, "isotope": "87Sr", "quadrupole_coupling_size_MHz": 59.0, "highest_NQR_line_MHz": 9.46}, "Ge1": {"Vzz_1e21_V_per_m2": -2.38, "asymmetry": 0.37, "isotope": "73Ge", "quadrupole_coupling_size_MHz": 11.3, "highest_NQR_line_MHz": 1.86}, "Ge2": {"Vzz_1e21_V_per_m2": -7.37, "asymmetry": 0.84, "isotope": "73Ge", "quadrupole_coupling_size_MHz": 34.9, "highest_NQR_line_MHz": 5.48}, "Ge3": {"Vzz_1e21_V_per_m2": -8.69, "asymmetry": 0.56, "isotope": "73Ge", "quadrupole_coupling_size_MHz": 41.2, "highest_NQR_line_MHz": 6.69}, "Ge4": {"Vzz_1e21_V_per_m2": -8.12, "asymmetry": 0.49, "isotope": "73Ge", "quadrupole_coupling_size_MHz": 38.5, "highest_NQR_line_MHz": 6.28}, "Ge5": {"Vzz_1e21_V_per_m2": -1.52, "asymmetry": 0.64, "isotope": "73Ge", "quadrupole_coupling_size_MHz": 7.18, "highest_NQR_line_MHz": 1.16}, "Ge6": {"Vzz_1e21_V_per_m2": -8.96, "asymmetry": 0.53, "isotope": "73Ge", "quadrupole_coupling_size_MHz": 42.5, "highest_NQR_line_MHz": 6.92}, "Ge7": {"Vzz_1e21_V_per_m2": -8.36, "asymmetry": 0.79, "isotope": "73Ge", "quadrupole_coupling_size_MHz": 39.6, "highest_NQR_line_MHz": 6.25}, "O1": {"Vzz_1e21_V_per_m2": 9.55, "asymmetry": 0.95, "Vzz_axis": "at 29° to its shortest bond (to Ge)", "isotope": "17O", "quadrupole_coupling_size_MHz": 5.91, "highest_NQR_line_MHz": 1.58}, "O2": {"Vzz_1e21_V_per_m2": 10.5, "asymmetry": 0.81, "Vzz_axis": "at 19° to its shortest bond (to Ge)", "isotope": "17O", "quadrupole_coupling_size_MHz": 6.53, "highest_NQR_line_MHz": 1.78}, "O3": {"Vzz_1e21_V_per_m2": 10.9, "asymmetry": 0.7, "Vzz_axis": "at 20° to its shortest bond (to Ge)", "isotope": "17O", "quadrupole_coupling_size_MHz": 6.75, "highest_NQR_line_MHz": 1.88}, "O4": {"Vzz_1e21_V_per_m2": 11.1, "asymmetry": 0.77, "Vzz_axis": "at 33° to its shortest bond (to Ge)", "isotope": "17O", "quadrupole_coupling_size_MHz": 6.85, "highest_NQR_line_MHz": 1.88}, "O5": {"Vzz_1e21_V_per_m2": 10.6, "asymmetry": 0.8, "Vzz_axis": "at 20° to its shortest bond (to Ge)", "isotope": "17O", "quadrupole_coupling_size_MHz": 6.58, "highest_NQR_line_MHz": 1.8}, "O6": {"Vzz_1e21_V_per_m2": 10.1, "asymmetry": 0.64, "Vzz_axis": "towards a neighbouring Ge", "isotope": "17O", "quadrupole_coupling_size_MHz": 6.24, "highest_NQR_line_MHz": 1.75}, "O7": {"Vzz_1e21_V_per_m2": 10.4, "asymmetry": 0.96, "Vzz_axis": "at 35° to its shortest bond (to Ge)", "isotope": "17O", "quadrupole_coupling_size_MHz": 6.41, "highest_NQR_line_MHz": 1.71}, "O8": {"Vzz_1e21_V_per_m2": 9.99, "asymmetry": 0.65, "Vzz_axis": "towards a neighbouring Ge", "isotope": "17O", "quadrupole_coupling_size_MHz": 6.19, "highest_NQR_line_MHz": 1.73}, "O9": {"Vzz_1e21_V_per_m2": 10.1, "asymmetry": 0.65, "Vzz_axis": "at 13° to its shortest bond (to Ge)", "isotope": "17O", "quadrupole_coupling_size_MHz": 6.26, "highest_NQR_line_MHz": 1.76}, "O10": {"Vzz_1e21_V_per_m2": 11.0, "asymmetry": 0.77, "Vzz_axis": "at 33° to its shortest bond (to Ge)", "isotope": "17O", "quadrupole_coupling_size_MHz": 6.83, "highest_NQR_line_MHz": 1.88}, "O11": {"Vzz_1e21_V_per_m2": 10.5, "asymmetry": 0.49, "Vzz_axis": "towards a neighbouring Ge", "isotope": "17O", "quadrupole_coupling_size_MHz": 6.52, "highest_NQR_line_MHz": 1.87}, "O12": {"Vzz_1e21_V_per_m2": 10.3, "asymmetry": 0.55, "Vzz_axis": "towards a neighbouring Ge", "isotope": "17O", "quadrupole_coupling_size_MHz": 6.38, "highest_NQR_line_MHz": 1.82}, "O13": {"Vzz_1e21_V_per_m2": 9.9, "asymmetry": 0.84, "Vzz_axis": "at 27° to its shortest bond (to Ge)", "isotope": "17O", "quadrupole_coupling_size_MHz": 6.13, "highest_NQR_line_MHz": 1.66}, "O14": {"Vzz_1e21_V_per_m2": 10.2, "asymmetry": 0.6, "Vzz_axis": "at 13° to its shortest bond (to Ge)", "isotope": "17O", "quadrupole_coupling_size_MHz": 6.3, "highest_NQR_line_MHz": 1.78}}}, "ground_state": {"method": "r²SCAN", "program": "dft", "energy_above_hull_meV_per_atom": 1, "magnetic_order": "none"}, "notes_on_the_results": {"notes": ["By Löwdin's projections, O10's p orbital along the axis of Vzz holds 1.50 electrons, and the two across it 1.78 each on average; O3's p orbital along the axis of Vzz holds 1.50 electrons, and the two across it 1.77 each on average; O4's p orbital along the axis of Vzz holds 1.50 electrons, and the two across it 1.78 each on average. These counts move charge from anions to cations, so they compare only between sites with like neighbours, and to about 0.03 electron. In our tests such counts followed large changes of a gradient, but not always those of about 10%.", "Where the asymmetry is near 1, Vzz's sign and axis say little."]}, "run_times": {"this_property": ["r²SCAN single point with electric field gradients (42 atoms, 84 k-points): 41 s on 16 vCPUs (AMD EPYC).", "r²SCAN single point (42 atoms, 84 k-points): 79 s on 16 vCPUs (AMD EPYC).", "Together these used 32 vCPU-minutes."]}}